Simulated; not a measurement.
{"formula": "Tb3Si2S8I", "space_group": "C2/c", "property": "infrared spectrum", "method": {"name": "r²SCAN, from the harmonic vibrations at Γ and the Born charges", "program": "our DFT code", "known_error": "In our tests of r²SCAN on 200 measured infrared and Raman lines of 41 crystals, half of the frequencies were within 1.6% and nine in ten within 7%, soft ones worst, but no intensity was compared with a measurement; none of those tests used our PAW files with 4f in the core."}, "notes": ["By symmetry, the optical modes are 20Ag + 22Bg, seen in Raman spectra alone; and 19Au + 20Bu, seen in infrared spectra alone.", "Only a few kinds of bond are examined in naming a mode's motion, so it may also stretch others.", "The lines are at their harmonic, transverse frequencies. Stability away from Γ wasn't calculated. Intensities are areas, averaged over directions and for a mole of the formula as it's written. A relative one has the largest as 100, and is null where symmetry forbids the line. Brackets give the direction of the field that is absorbed. Only the main shares of the kinetic energy are given.", "The values leave out spin–orbit coupling.", "The remaining notes are on the crystal's structure and ground state.", "Tb is calculated as trivalent, with its 4f electrons held in the core, so their moment and levels are left out. Its PAW file is pslibrary's, regenerated with an added f projector that was set by agreement with VASP.", "The gap in r²SCAN is usually too narrow, but the 4f levels that are left out, above all Pr's and Tb's, can really lie inside a wide gap, and make the real one narrower still.", "With spin–orbit coupling a gap in r²SCAN is usually too narrow, so it needn't be nearer the real one than the gap without.", "The ground state's values with spin–orbit coupling are our DFT code's without it, plus the changes that VASP finds in r²SCAN, since our DFT code can't add it with our PAW files that hold 4f electrons in the core."], "caution": "Some of these results are doubtful; see the notes after them.", "structure": {"cell": {"a": 15.743, "b": 7.649, "c": 10.665, "beta": 99.41}, "sites": [["Tb", "4e", 0, 0.1143, 0.25], ["Tb", "8f", 0.2014, 0.3745, 0.6802], ["Si", "8f", 0.158, 0.0383, 0.0241], ["S", "8f", 0.0682, 0.1641, 0.5319], ["S", "8f", 0.1432, 0.2514, 0.1442], ["S", "8f", 0.147, 0.0982, 0.829], ["S", "8f", 0.2178, 0.4332, 0.4131], ["I", "4e", 0, 0.5199, 0.25]], "relaxed_in": "r²SCAN", "starting_structure": "a measured one from the Crystallography Open Database"}, "values": {"infrared_active_lines": 39, "strongest_line_cm-1": 557, "its_intensity_km_per_mol": 762, "total_intensity_km_per_mol": 5681, "highest_polar_longitudinal_frequency_cm-1": 584, "lines": [{"frequency_cm-1": 44, "symmetry": "Bg", "relative_intensity": null, "raman_active": true, "kinetic_energy": "I 60%, Tb 32%"}, {"frequency_cm-1": 47, "symmetry": "Bu (⊥ b)", "relative_intensity": 6, "raman_active": false, "kinetic_energy": "I 54%, Tb 39%"}, {"frequency_cm-1": 51, "symmetry": "Bg", "relative_intensity": null, "raman_active": true, "kinetic_energy": "Tb 56%, I 36%"}, {"frequency_cm-1": 53, "symmetry": "Ag", "relative_intensity": null, "raman_active": true, "kinetic_energy": "Tb 70%, I 17%"}, {"frequency_cm-1": 57, "symmetry": "Bu (⊥ b)", "relative_intensity": 3, "raman_active": false, "kinetic_energy": "Tb 58%, I 30%"}, {"frequency_cm-1": 63, "symmetry": "Au (∥ b)", "relative_intensity": 4, "raman_active": false, "kinetic_energy": "Tb 73%, S 23%"}, {"frequency_cm-1": 64, "symmetry": "Bg", "relative_intensity": null, "raman_active": true, "kinetic_energy": "I 50%, Tb 44%"}, {"frequency_cm-1": 69, "symmetry": "Bu (⊥ b)", "relative_intensity": 17, "raman_active": false, "kinetic_energy": "I 56%, Tb 40%"}, {"frequency_cm-1": 72, "symmetry": "Bg", "relative_intensity": null, "raman_active": true, "kinetic_energy": "Tb 72%, I 19%"}, {"frequency_cm-1": 75, "symmetry": "Ag", "relative_intensity": null, "raman_active": true, "kinetic_energy": "Tb 85%"}, {"frequency_cm-1": 76, "symmetry": "Au (∥ b)", "relative_intensity": 0, "raman_active": false, "kinetic_energy": "Tb 79%"}, {"frequency_cm-1": 79, "symmetry": "Ag", "relative_intensity": null, "raman_active": true, "kinetic_energy": "Tb 87%"}, {"frequency_cm-1": 85, "symmetry": "Ag", "relative_intensity": null, "raman_active": true, "kinetic_energy": "Tb 89%"}, {"frequency_cm-1": 87, "symmetry": "Bg", "relative_intensity": null, "raman_active": true, "kinetic_energy": "Tb 62%, I 26%"}, {"frequency_cm-1": 98, "symmetry": "Bg", "relative_intensity": null, "raman_active": true, "kinetic_energy": "Tb 92%"}, {"frequency_cm-1": 98, "symmetry": "Au (∥ b)", "relative_intensity": 1, "raman_active": false, "kinetic_energy": "Tb 86%"}, {"frequency_cm-1": 99, "symmetry": "Bu (⊥ b)", "relative_intensity": 5, "raman_active": false, "kinetic_energy": "Tb 75%, I 19%"}, {"frequency_cm-1": 105, "symmetry": "Bu (⊥ b)", "relative_intensity": 7, "raman_active": false, "kinetic_energy": "Tb 54%, S 41%"}, {"frequency_cm-1": 108, "symmetry": "Au (∥ b)", "relative_intensity": 15, "raman_active": false, "kinetic_energy": "Tb 43%, I 30%, S 24%"}, {"frequency_cm-1": 113, "symmetry": "Ag", "relative_intensity": null, "raman_active": true, "kinetic_energy": "I 62%, Tb 27%"}, {"frequency_cm-1": 115, "symmetry": "Bg", "relative_intensity": null, "raman_active": true, "kinetic_energy": "Tb 83%"}, {"frequency_cm-1": 126, "symmetry": "Au (∥ b)", "relative_intensity": 3, "raman_active": false, "kinetic_energy": "S 39%, I 27%, Tb 24%"}, {"frequency_cm-1": 127, "symmetry": "Bu (⊥ b)", "relative_intensity": 35, "raman_active": false, "kinetic_energy": "S 69%, Tb 18%", "motion": "stretches Tb–S"}, {"frequency_cm-1": 129, "symmetry": "Ag", "relative_intensity": null, "raman_active": true, "kinetic_energy": "S 86%", "motion": "turns SiS₄ groups"}, {"frequency_cm-1": 129, "symmetry": "Ag", "relative_intensity": null, "raman_active": true, "kinetic_energy": "S 81%"}, {"frequency_cm-1": 131, "symmetry": "Au (∥ b)", "relative_intensity": 25, "raman_active": false, "kinetic_energy": "S 65%, Tb 17%"}, {"frequency_cm-1": 132, "symmetry": "Bu (⊥ b)", "relative_intensity": 21, "raman_active": false, "kinetic_energy": "Tb 58%, S 38%"}, {"frequency_cm-1": 138, "symmetry": "Bu (⊥ b)", "relative_intensity": 23, "raman_active": false, "kinetic_energy": "S 57%, Si 21%, Tb 18%", "motion": "shifts SiS₄ groups"}, {"frequency_cm-1": 142, "symmetry": "Bg", "relative_intensity": null, "raman_active": true, "kinetic_energy": "S 71%, Si 17%", "motion": "shifts SiS₄ groups"}, {"frequency_cm-1": 146, "symmetry": "Ag", "relative_intensity": null, "raman_active": true, "kinetic_energy": "S 69%, Si 23%", "motion": "shifts SiS₄ groups"}, {"frequency_cm-1": 151, "symmetry": "Bg", "relative_intensity": null, "raman_active": true, "kinetic_energy": "S 82%"}, {"frequency_cm-1": 153, "symmetry": "Bu (⊥ b)", "relative_intensity": 10, "raman_active": false, "kinetic_energy": "S 78%", "motion": "stretches Tb–S"}, {"frequency_cm-1": 156, "symmetry": "Au (∥ b)", "relative_intensity": 11, "raman_active": false, "kinetic_energy": "S 79%", "motion": "stretches Tb–S"}, {"frequency_cm-1": 163, "symmetry": "Ag", "relative_intensity": null, "raman_active": true, "kinetic_energy": "S 70%, Si 26%", "motion": "shifts SiS₄ groups"}, {"frequency_cm-1": 163, "symmetry": "Bg", "relative_intensity": null, "raman_active": true, "kinetic_energy": "S 65%, Si 24%", "motion": "shifts SiS₄ groups"}, {"frequency_cm-1": 167, "symmetry": "Bu (⊥ b)", "relative_intensity": 22, "raman_active": false, "kinetic_energy": "S 87%", "motion": "turns SiS₄ groups"}, {"frequency_cm-1": 168, "symmetry": "Au (∥ b)", "relative_intensity": 4, "raman_active": false, "kinetic_energy": "S 93%", "motion": "turns SiS₄ groups"}, {"frequency_cm-1": 172, "symmetry": "Bg", "relative_intensity": null, "raman_active": true, "kinetic_energy": "S 89%", "motion": "turns SiS₄ groups"}, {"frequency_cm-1": 181, "symmetry": "Bg", "relative_intensity": null, "raman_active": true, "kinetic_energy": "S 90%", "motion": "stretches Tb–S"}, {"frequency_cm-1": 181, "symmetry": "Ag", "relative_intensity": null, "raman_active": true, "kinetic_energy": "S 82%", "motion": "turns SiS₄ groups"}, {"frequency_cm-1": 184, "symmetry": "Au (∥ b)", "relative_intensity": 1, "raman_active": false, "kinetic_energy": "S 86%", "motion": "turns SiS₄ groups"}, {"frequency_cm-1": 197, "symmetry": "Bu (⊥ b)", "relative_intensity": 16, "raman_active": false, "kinetic_energy": "S 88%", "motion": "turns SiS₄ groups"}, {"frequency_cm-1": 198, "symmetry": "Au (∥ b)", "relative_intensity": 3, "raman_active": false, "kinetic_energy": "S 91%", "motion": "stretches Tb–S"}, {"frequency_cm-1": 204, "symmetry": "Bg", "relative_intensity": null, "raman_active": true, "kinetic_energy": "S 77%", "motion": "stretches Tb–S"}, {"frequency_cm-1": 209, "symmetry": "Ag", "relative_intensity": null, "raman_active": true, "kinetic_energy": "S 89%", "motion": "turns SiS₄ groups"}, {"frequency_cm-1": 212, "symmetry": "Bg", "relative_intensity": null, "raman_active": true, "kinetic_energy": "S 80%, Si 16%", "motion": "bends SiS₄ groups"}, {"frequency_cm-1": 213, "symmetry": "Ag", "relative_intensity": null, "raman_active": true, "kinetic_energy": "S 94%", "motion": "bends SiS₄ groups"}, {"frequency_cm-1": 219, "symmetry": "Au (∥ b)", "relative_intensity": 0, "raman_active": false, "kinetic_energy": "S 80%, Si 18%"}, {"frequency_cm-1": 237, "symmetry": "Ag", "relative_intensity": null, "raman_active": true, "kinetic_energy": "S 91%", "motion": "bends SiS₄ groups"}, {"frequency_cm-1": 238, "symmetry": "Bu (⊥ b)", "relative_intensity": 12, "raman_active": false, "kinetic_energy": "S 90%", "motion": "bends SiS₄ groups"}, {"frequency_cm-1": 240, "symmetry": "Bu (⊥ b)", "relative_intensity": 6, "raman_active": false, "kinetic_energy": "S 95%", "motion": "bends SiS₄ groups"}, {"frequency_cm-1": 242, "symmetry": "Bg", "relative_intensity": null, "raman_active": true, "kinetic_energy": "S 96%", "motion": "stretches Tb–S"}, {"frequency_cm-1": 248, "symmetry": "Au (∥ b)", "relative_intensity": 10, "raman_active": false, "kinetic_energy": "S 84%, Si 16%", "motion": "bends SiS₄ groups"}, {"frequency_cm-1": 256, "symmetry": "Au (∥ b)", "relative_intensity": 19, "raman_active": false, "kinetic_energy": "S 87%", "motion": "bends SiS₄ groups"}, {"frequency_cm-1": 260, "symmetry": "Bu (⊥ b)", "relative_intensity": 18, "raman_active": false, "kinetic_energy": "S 85%", "motion": "bends SiS₄ groups"}, {"frequency_cm-1": 270, "symmetry": "Bu (⊥ b)", "relative_intensity": 24, "raman_active": false, "kinetic_energy": "S 91%", "motion": "bends SiS₄ groups"}, {"frequency_cm-1": 274, "symmetry": "Bg", "relative_intensity": null, "raman_active": true, "kinetic_energy": "S 91%", "motion": "bends SiS₄ groups"}, {"frequency_cm-1": 274, "symmetry": "Au (∥ b)", "relative_intensity": 0, "raman_active": false, "kinetic_energy": "S 97%", "motion": "bends SiS₄ groups"}, {"frequency_cm-1": 281, "symmetry": "Ag", "relative_intensity": null, "raman_active": true, "kinetic_energy": "S 93%", "motion": "bends SiS₄ groups"}, {"frequency_cm-1": 285, "symmetry": "Bu (⊥ b)", "relative_intensity": 39, "raman_active": false, "kinetic_energy": "S 78%, Si 21%", "motion": "bends SiS₄ groups"}, {"frequency_cm-1": 287, "symmetry": "Bg", "relative_intensity": null, "raman_active": true, "kinetic_energy": "S 96%", "motion": "bends SiS₄ groups"}, {"frequency_cm-1": 290, "symmetry": "Ag", "relative_intensity": null, "raman_active": true, "kinetic_energy": "S 83%, Si 17%", "motion": "bends SiS₄ groups"}, {"frequency_cm-1": 290, "symmetry": "Au (∥ b)", "relative_intensity": 2, "raman_active": false, "kinetic_energy": "S 95%", "motion": "bends SiS₄ groups"}, {"frequency_cm-1": 302, "symmetry": "Bg", "relative_intensity": null, "raman_active": true, "kinetic_energy": "S 92%", "motion": "bends SiS₄ groups"}, {"frequency_cm-1": 306, "symmetry": "Ag", "relative_intensity": null, "raman_active": true, "kinetic_energy": "S 96%", "motion": "bends SiS₄ groups"}, {"frequency_cm-1": 411, "symmetry": "Bu (⊥ b)", "relative_intensity": 0, "raman_active": false, "kinetic_energy": "S 99%", "motion": "stretches Si–S symmetrically"}, {"frequency_cm-1": 415, "symmetry": "Bg", "relative_intensity": null, "raman_active": true, "kinetic_energy": "S 99%", "motion": "stretches Si–S symmetrically"}, {"frequency_cm-1": 415, "symmetry": "Ag", "relative_intensity": null, "raman_active": true, "kinetic_energy": "S 100%", "motion": "stretches Si–S symmetrically"}, {"frequency_cm-1": 422, "symmetry": "Au (∥ b)", "relative_intensity": 3, "raman_active": false, "kinetic_energy": "S 100%", "motion": "stretches Si–S symmetrically"}, {"frequency_cm-1": 524, "symmetry": "Ag", "relative_intensity": null, "raman_active": true, "kinetic_energy": "Si 61%, S 39%", "motion": "stretches Si–S antisymmetrically"}, {"frequency_cm-1": 526, "symmetry": "Au (∥ b)", "relative_intensity": 56, "raman_active": false, "kinetic_energy": "Si 61%, S 39%", "motion": "stretches Si–S antisymmetrically"}, {"frequency_cm-1": 536, "symmetry": "Bu (⊥ b)", "relative_intensity": 71, "raman_active": false, "kinetic_energy": "Si 58%, S 42%", "motion": "stretches Si–S antisymmetrically"}, {"frequency_cm-1": 540, "symmetry": "Ag", "relative_intensity": null, "raman_active": true, "kinetic_energy": "Si 59%, S 41%", "motion": "stretches Si–S antisymmetrically"}, {"frequency_cm-1": 540, "symmetry": "Bu (⊥ b)", "relative_intensity": 85, "raman_active": false, "kinetic_energy": "Si 59%, S 41%", "motion": "stretches Si–S antisymmetrically"}, {"frequency_cm-1": 542, "symmetry": "Bg", "relative_intensity": null, "raman_active": true, "kinetic_energy": "Si 59%, S 40%", "motion": "stretches Si–S antisymmetrically"}, {"frequency_cm-1": 547, "symmetry": "Au (∥ b)", "relative_intensity": 60, "raman_active": false, "kinetic_energy": "Si 61%, S 39%", "motion": "stretches Si–S antisymmetrically"}, {"frequency_cm-1": 550, "symmetry": "Bg", "relative_intensity": null, "raman_active": true, "kinetic_energy": "Si 62%, S 38%", "motion": "stretches Si–S antisymmetrically"}, {"frequency_cm-1": 554, "symmetry": "Bg", "relative_intensity": null, "raman_active": true, "kinetic_energy": "Si 64%, S 36%", "motion": "stretches Si–S antisymmetrically"}, {"frequency_cm-1": 557, "symmetry": "Bu (⊥ b)", "relative_intensity": 100, "raman_active": false, "kinetic_energy": "Si 62%, S 38%", "motion": "stretches Si–S antisymmetrically"}, {"frequency_cm-1": 558, "symmetry": "Ag", "relative_intensity": null, "raman_active": true, "kinetic_energy": "Si 61%, S 38%", "motion": "stretches Si–S antisymmetrically"}, {"frequency_cm-1": 577, "symmetry": "Au (∥ b)", "relative_intensity": 10, "raman_active": false, "kinetic_energy": "Si 63%, S 37%", "motion": "stretches Si–S antisymmetrically"}]}, "ground_state": {"method": "r²SCAN", "program": "our DFT code", "energy_above_hull_meV_per_atom": 13, "magnetic_order_without_4f_moments": "none"}, "notes_on_the_results": {"notes": ["The second strongest line, at 540 cm⁻¹, is 85% as strong as the strongest, so a small error could make them change places.", "The Born charges, as means over directions and each element's atoms, are 3.96 for Tb, 2.76 for Si, −2.00 for S and −1.44 for I. A line's dipole needn't follow from the mean Born charges, since their principal values run from 3.19 to 4.60 for Tb, from 2.26 to 3.48 for Si, from −2.84 to −1.36 for S and from −2.13 to −0.50 for I.", "The remaining notes are on the crystal's structure and ground state.", "The ground state's band edges weren't searched for again with spin–orbit coupling, so its gap with that may be too wide."]}, "run_times": {"this_property": ["Our DFT code, r²SCAN DFPT Γ-point phonons, permittivity and Born charges with their ground state (28 atoms, 30 k-points, 240-point k-mesh for the field's response in a reduced basis): 29 min on 16 vCPUs (AMD EPYC)."]}}